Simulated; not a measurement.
{"formula": "Yb2CoFeO6", "space_group": "C2/m", "property": "electric field gradients and quadrupole couplings", "method": {"name": "r²SCAN+U (U = 2.3 eV on Co and 2.5 eV on Fe)", "program": "dft", "known_error": "In our tests on 74 crystals, none a known magnet or with a U, 83 quadrupole couplings lay typically 10% from the measured ones, but small ones can be far off, and in four salts with nearly degenerate d orbitals Fe's Mössbauer splittings were mostly 1.6 to 3 times too large."}, "notes": ["The gradients are for atoms at rest. Vzz is the tensor's principal value of largest size. A coupling is the size of eQVzz/h, for the isotope's tabulated quadrupole moment Q (Stone, IAEA, INDC(NDS)-0833, 2021). A site's number counts its element's sites in the structure's order.", "Spin–orbit coupling is left out, which can move the gradients at and beside Yb. In our tests it moved some heavy elements' by next to nothing, and Bi's in Bi₂Se₃ by over half.", "The gradients are those of the magnetic state, whose order, uneven filling of the orbitals or slight distortion can give a site a gradient or an asymmetry that the structure's symmetry forbids. Where it makes a site's atoms differ, the largest is given. An NQR line leaves out the hyperfine field of that order, which would split it.", "The remaining notes are on the crystal's structure and ground state.", "r²SCAN binds trivalent Yb too weakly, by about 0.6 eV for each Yb atom beyond its usual error, and divalent YbCl₂ by 0.4, in our tests against measurement. It also puts Yb's filled 4f levels too high, which narrows the gap of a compound of divalent Yb or closes it.", "The ground state's two gaps alone don't show whether spin–orbit coupling has inverted the bands.", "Beside the open 4f shell of trivalent Ce, Eu or Yb, the gap in r²SCAN+U usually opens at the 4f levels, and was 4 to 8 times too narrow in our tests on five oxides.", "r²SCAN+U can choose the wrong magnetic order, or give one to a crystal that really has none.", "With a U, an order of the d orbitals can distort a crystal far more than it really does."], "caution": "The crystal's structure or ground state is in some doubt; see the notes after the results.", "structure": {"cell": {"a": 9.168, "b": 5.263, "c": 5.33, "beta": 124.34}, "sites": [["Yb", "4i", 0.2534, 0, 0.778], ["Co", "2a", 0, 0, 0], ["Fe", "2d", 0, 0.5, 0.5], ["O", "4i", 0.2447, 0, 0.3564], ["O", "8j", 0.0646, 0.2464, 0.8204]], "relaxed_in": "r²SCAN+U (U = 2.3 eV on Co and 2.5 eV on Fe)", "starting_structure": "a calculated one from the Alexandria database"}, "values": {"sites": {"Yb": {"Vzz_1e21_V_per_m2": null}, "Co": {"Vzz_1e21_V_per_m2": 3.03, "asymmetry": 0.59, "Vzz_axis": "towards a neighbouring O", "isotope": "59Co", "quadrupole_coupling_size_MHz": 30.8, "highest_NQR_line_MHz": 6.36}, "Fe": {"Vzz_1e21_V_per_m2": -1.33, "asymmetry": 0.24}, "O1": {"Vzz_1e21_V_per_m2": 6.93, "asymmetry": 0.15, "isotope": "17O", "quadrupole_coupling_size_MHz": 4.29, "highest_NQR_line_MHz": 1.28}, "O2": {"Vzz_1e21_V_per_m2": 5.68, "asymmetry": 0.09, "isotope": "17O", "quadrupole_coupling_size_MHz": 3.52, "highest_NQR_line_MHz": 1.05}}}, "ground_state": {"method": "r²SCAN+U", "program": "dft", "energy_above_hull_meV_per_atom": 83, "magnetic_order": "ferromagnetic", "kind_of_order_is_decided_in_this_method": false}, "notes_on_the_results": {"notes": ["In 10²¹ V/m², Vzz comes out as −20.1 (asymmetry 0.65) at Yb. That isn't given as a value, since the f shell may be partly filled, and this calculation can't be relied on for which of its orbitals are filled.", "By Löwdin's projections, Co's d orbitals hold 7.23 electrons, and dxy + dx²−y² − (dxz + dyz)/2 − dz² is +0.04, with z along the axis of Vzz. These counts move charge from anions to cations, so they compare only between sites with like neighbours, and to about 0.03 electron. A positive imbalance makes Vzz more positive, but uneven p orbitals, which aren't counted, often outweigh it.", "The remaining notes are on the crystal's structure and ground state.", "The crystal's relaxation began in space group R-3 with 10 atoms in the primitive cell, and didn't keep that symmetry.", "The electrons with a U may settle in several states, and this is the lowest that a search found in this cell."]}, "run_times": {"this_property": ["r²SCAN+U single point with electric field gradients (10 atoms, 7×7×7 k-mesh, spin-polarised): 67 s on 16 vCPUs (Intel Xeon).", "r²SCAN+U single point (10 atoms, 7×7×7 k-mesh, spin-polarised): 79 s on 16 vCPUs (Intel Xeon).", "Together these used 39 vCPU-minutes."]}}